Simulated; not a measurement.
{"formula": "CaH2", "space_group": "Pnma", "property": "doping limits", "method": {"name": "r²SCAN supercells of the charged native defects, at one k-point, corrected for their size, and set against HSE06's band edges", "program": "VASP 6.6.1, with our DFT code for the band edges and the permittivity, and pydefect 0.10.1 for the correction", "known_error": "Where two crystals' limits differed by 0.75 eV or more, the one with the lower value had reached the higher measured carrier density in 26 of 26 p-type pairs, mostly against three oxides, and 36 of 47 n-type ones, and in wide gaps the limits can be too hopeful by 0.7 eV or more."}, "notes": ["The limits are from vacancies of Ca and H; interstitial Ca and H; the antisites Ca on H and H on Ca. Net charges are in brackets, with any spin. With its electrons paired, each is taken at its usual charges, or, if it has none, at growing charges of both signs, up to one that is too great for it, and beyond 4 only as far as its ions' full charges lead. Unpaired electrons are tried where one of those states has a level for them. A listed state needn't be the defect's stable one anywhere in the gap, and at a high charge may include carriers that the host traps beside it. The supercell has 72 atoms, and its images lie 9.6 Å apart. There, at one mean-value k-point, away from Γ, VASP relaxed 42 defect structures with PBEsol, and then, with r²SCAN, each defect's best at each charge that it held. A relaxation stops, often at its first step in the second functional, once it is predicted to gain under 4 meV more in the first or 8 meV in the second, and that gain is counted. One that runs out of steps may have up to 50 meV left. The size correction (after Kumagai and Oba) uses a static permittivity of 10.5 to 11.1 by axis.", "A limit is the Fermi level at which the first of these native defects costs nothing, and says nothing of whether a dopant dissolves or is shallow.", "The remaining notes are on the crystal's structure and ground state.", "The gap in r²SCAN is typically 20 to 30% too narrow, by our tests."], "caution": "The crystal's structure or ground state is in some doubt; see the notes after the results.", "values": {"host_band_gap_eV": 4.05, "p_type_limit_above_valence_band_eV": 2.02, "n_type_limit_below_conduction_band_eV": -0.17, "growth_for_these_limits": "the best for each doping"}, "structure": {"cell": {"a": 5.888, "b": 3.555, "c": 6.759}, "sites": [["Ca", "4c", 0.2392, 0.25, 0.1111], ["H", "4c", 0.3557, 0.25, 0.4278], ["H", "4c", 0.4737, 0.25, 0.8238]], "relaxed_in": "r²SCAN", "starting_structure": "a measured one from the Crystallography Open Database"}, "ground_state": {"method": "r²SCAN", "program": "our DFT code", "energy_above_hull_meV_per_atom": 0, "magnetic_order": "none"}, "notes_on_the_results": {"notes": ["Aligned by the mean electrostatic potential, HSE06's valence-band top lies 0.34 eV below r²SCAN's, and its conduction-band bottom 0.21 eV above r²SCAN's, whose gap is 3.50 eV with the supercell's settings. The chemical potentials are bounded by the crystal's competing phases, calculated in our DFT code with r²SCAN at 0 K, and by H₂ at 1000 K and 1 bar, with free energies from CODATA and the NIST-JANAF tables. Any lower form of its own formula is ignored.", "p-type limit: 2.02 eV, counted from the valence-band top into the gap. With the Fermi level there, the H vacancy (+) costs nothing. This is in the growth that favours p-type doping most, with chemical potentials, counted from the elements at 0 K, of −0.60 eV for Ca and −0.71 eV for H, in equilibrium with H₂ gas at 1000 K and 1 bar.", "In that growth, with the Fermi level at the valence-band top, the formation energies, in the order in which the donors would pin it, are −2.02 eV for the H vacancy (+), −3.23 eV for Ca on H (3+), −0.42 eV for interstitial H (+), −0.69 eV for interstitial Ca (2+), −0.95 eV for interstitial Ca (3+, spin 1/2), −0.44 eV for Ca on H (2+, spin 1/2), 2.24 eV for interstitial Ca (+, spin 1/2) and 3.17 eV for Ca on H (+). Around the H vacancy (+), its 4 nearest Ca (at first 2.24 to 2.27 Å away) move about 0.15 Å outwards, and its 6 nearest H (at first 2.65 to 2.72 Å away) move about 0.15 Å inwards.", "n-type limit: −0.17 eV, counted from the conduction-band bottom into the gap, and so inside the band. Only with the Fermi level there would the H vacancy (−) and the Ca vacancy (2−) cost nothing. In a gap this wide, the error in that edge leaves it open whether n-type doping is hindered. This is in the growth that favours n-type doping most, with chemical potentials, counted from the elements at 0 K, of −0.42 eV for Ca and −0.80 eV for H.", "In that growth, with the Fermi level at the conduction-band bottom, the formation energies, in the order in which the acceptors would pin it, are 0.17 eV for the H vacancy (−), 0.35 eV for the Ca vacancy (2−), 0.36 eV for interstitial H (−), 2.65 eV for H on Ca (−), 6.28 eV for Ca on H (2−, spin 1/2), 3.78 eV for the Ca vacancy (−, spin 1/2) and 5.04 eV for Ca on H (−). Where a defect costs more at a greater charge, by these energies it never takes that charge with the Fermi level in the gap. Around the H vacancy (−), its 5 nearest Ca (at first 2.38 to 2.61 Å away) move by under 0.05 Å on average, and its 6 nearest H (at first 2.66 to 2.81 Å away) move about 0.05 Å outwards.", "HSE06 often falls short in a gap this wide. DD-RSH-CAM, a hybrid whose exact exchange follows the crystal's screening in r²SCAN, puts the band edges 5.0 eV apart, by our DFT code and without spin–orbit coupling. With its edges in place of HSE06's, the same defects would give a p-type limit of 2.51 eV and an n-type limit of 0.31 eV. In our tests on four oxides and nitrides, published n-type limits lay within about 0.2 eV of DD-RSH-CAM's, and three p-type ones between the two hybrids'.", "Ca on H (3−) is left out, since it doesn't hold that charge here, and gives electrons to the conduction band or to distant atoms. Whether a defect holds a charge was tested only in PBEsol or r²SCAN, so a state that is left out might be held with the Fermi level between r²SCAN's band edge and HSE06's. The n-type limit lies beyond r²SCAN's own band edge, so such a state could pin the Fermi level sooner. A hole or an electron in a wide orbital that is made of a band's own states is taken to move with that band's edge from r²SCAN to HSE06. The formation energies above include that change, which is 0.42 eV for Ca on H (+), 0.34 eV for the Ca vacancy (−, spin 1/2) and 0.63 eV for Ca on H (2−, spin 1/2).", "The remaining notes are on the crystal's structure and ground state.", "Only estimates put some other structures of this formula higher, so one may still be lower. They rest partly on a stored DFT result in VASP's r²SCAN, shifted by a fit to the scale of our DFT code's r²SCAN, and partly on a structure that a learned potential relaxed, and DFT didn't."]}, "run_times": {"this_property": ["Our DFT code, r²SCAN single point (12 atoms, 60 k-points): 5 s on 4 vCPUs (AMD EPYC).", "Our DFT code, HSE06 single point with band energies (12 atoms, 54 k-points, bands at 5 k-points): 27 s on 16 vCPUs (AMD EPYC).", "Our DFT code, r²SCAN single point with band energies (12 atoms, 160 k-points, bands at 4 k-points): 8 s on 4 vCPUs (AMD EPYC).", "Our DFT code, r²SCAN DFPT Γ-point phonons, permittivity and Born charges with their ground state (12 atoms, 60 k-points, further k-points of its own for the field's response): 12 s on 16 vCPUs (AMD EPYC).", "pydefect, finite-size charge corrections, 58 runs: 2 to 4 s each on 4 vCPUs, summing to 2.5 min.", "Our DFT code, r²SCAN DFPT permittivity and Born charges with their ground state (12 atoms, 60 k-points, further k-points of its own for the field's response): 8 s on 16 vCPUs (AMD EPYC).", "Our DFT code, RPA@r²SCAN dielectric matrix at one q-point with its ground state (12 atoms, 4 k-points, 1,270 empty bands, 150 eV screening cutoff): 17 s on 16 vCPUs (AMD EPYC).", "Our DFT code, DD-RSH-CAM single point (12 atoms, 54 k-points): 16 s on 16 vCPUs (AMD EPYC).", "Our DFT code, DD-RSH-CAM's screened stand-in single point with band energies (12 atoms, 54 k-points, bands at 5 k-points): 43 s on 16 vCPUs (AMD EPYC).", "Its runs, timed or not, include those on the perfect crystal, and any on an element, but not those behind its hull of competing phases."]}}